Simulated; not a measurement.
{"formula": "RuCuAl2", "space_group": "P4/mmm", "property": "Mössbauer parameters", "of": {"nucleus": "99Ru"}, "method": {"name": "r²SCAN", "program": "dft", "known_error": "In our tests its isomer shifts missed 11 measured ones by 0.06 mm/s on average, of a range of 1.9."}, "notes": ["The parameters are for atoms at rest. Velocities are for the γ ray of 89.4 keV. The coupling is eQVzz, for the excited level's tabulated quadrupole moment Q of +231 mb (Stone, IAEA, INDC(NDS)-0833, 2021).", "The isomer shift is against Ru metal, from the density at the nucleus by a straight line that is fitted to the measured shifts of 11 sites. Four of those are complex ions, which we calculated in salts of our own choice. We haven't compared this nucleus's calculated couplings with measured ones."], "structure": {"cell": {"a": 3.042, "c": 5.673}, "sites": [["Ru", "1a", 0, 0, 0], ["Cu", "1b", 0, 0, 0.5], ["Al", "2h", 0.5, 0.5, 0.2423]], "relaxed_in": "r²SCAN", "starting_structure": "a calculated one from the Alexandria database"}, "values": {"sites": {"Ru": {"isomer_shift_mm_per_s": -0.4, "quadrupole_coupling_mm_per_s": 0.29, "Vzz_1e21_V_per_m2": 3.73, "asymmetry": 0, "Vzz_axis": "along c (towards a neighbouring Cu)"}}}, "ground_state": {"method": "r²SCAN", "program": "dft", "energy_above_hull_meV_per_atom": 21, "magnetic_order": "none"}, "notes_on_the_results": {"notes": ["By Löwdin's projections, Ru's d orbitals hold 7.71 electrons, and dxy + dx²−y² − (dxz + dyz)/2 − dz² is −0.09, with z along the axis of Vzz. These counts move charge from anions to cations, so they compare only between sites with like neighbours, and to about 0.03 electron. A positive imbalance makes Vzz more positive, but uneven p orbitals, which aren't counted, often outweigh it."]}, "run_times": {"this_property": ["r²SCAN single point with electric field gradients (4 atoms, 18,772 k-points): 11 s on 16 vCPUs (AMD EPYC).", "r²SCAN single point with electric field gradients (4 atoms, 7,220 k-points): 16 s on 4 vCPUs (AMD EPYC).", "r²SCAN single point (4 atoms, 3,872 k-points): 14 s on 4 vCPUs (AMD EPYC).", "Together these used 4.9 vCPU-minutes."]}}